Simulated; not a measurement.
{"step": "ScI3* → ScI2* + I*", "covered_by": "CH3*, 10 in the cell, or 8.6 a nm²", "face": "Al₃Sc(111)", "about": "Part of a network of reactions for the thermal atomic layer deposition of Al3Sc on itself. The slab was cut from the crystal at rev-vdW-DF2's lattice (a = 4.094 Å), and is 7.3 Å thick, with its lowest 50% of atoms held and Al and Sc outermost. In rev-vdW-DF2 it had the lowest surface energy of 9 endings of 5 low-index faces that aren't polar, each in its smallest cell, at chemical potentials midway between those of the film's equilibria with its two neighbouring solids. In rev-vdW-DF2's tests of this slab with Cl, CO and an adatom, a finer k-mesh than the energies' moved an energy of adsorption by up to 0.03 eV (2.3%), a wider cell (where the site was the same) by 0.04 eV (2.8%), and more held layers by 0.11 eV (7.6%), where the percentages are of those energies' mean size.", "method": "Plane-wave PAW DFT in our DFT code. rev-vdW-DF2 made the structures and vibrations, from starts that learned potentials proposed, and r²SCAN+rVV10, optB88-vdW and RPBE are single points on those structures. optB88-vdW is close kin to rev-vdW-DF2, so their agreement shows little. RPBE has no dispersion, so it binds large fragments too weakly, to the slab and to each other. A star marks what is adsorbed. Energies are electronic, with no zero-point energy unless they say so. PET-MAD ran with D3 dispersion. The slab is Al48Sc16, with its lowest 32 atoms held, in a cell of 1.16 nm² by 25 Å, with a dipole correction. Its k-mesh is 2×2 shifted for structures and 3×3 shifted for energies, which are extrapolated from a Gaussian smearing of 0.2 eV. Each energy had a search for lower electronic states. rev-vdW-DF2's also tested for a magnet, and the other methods have spin only where it found one. In a bond or a structure the slab's atoms are marked (s) and the layer's (l), and z is from the slab's highest atom under the layer alone. Atoms count as bonded within 1.22 times the sum of their covalent radii plus 0.1 Å, and hollows of different stacking aren't told apart. Wavenumbers are with the slab held still, so by the reduced mass the stretch of a bond to one of its atoms is too low, by up to about half where that atom is much the lighter. The layer is held still too, so the stretch of a heavy atom's bond to one of its light atoms can be several times too low. The layer's copies are spectators, and whatever the equation names is added to them. Every structure has that same count, which stay whole on the slab but are arranged anew, and its energy is taken against the layer alone, as its own search arranged it, which needn't be the lowest way. What is added can squeeze the spectators into the rest of a small cell, which can cost more than on a wide face at this coverage. Only a metal atom that is added, bare or in a complex, may bond to spectators, and not if one of its ligands is their like. Any other bond to one counts as another species, and so as another step. Whether such a layer would form, or last at a process's temperature, isn't tested here. Each reactant and product is at its lowest found, in a cell of its own with the whole layer. But ScI3* was sought by landing the free molecule, so a lower form may lie behind a barrier. A path may pass through such a form, and the values still count from the given one.", "the_layer_alone_in_rev-vdW-DF2": {"copies_by_their_bonds": {"C to 1 Al and 1 Sc": 10}}, "search": "The learned potential PET-MAD began 18 scans and 40 guesses with the bonds half made, tried tops in 112 further arrangements of the spectators, and refined the lowest. DFT tried 3 of its lowest paths, and a lower one may exist. Moves between sites, of the spectators too, are taken to be faster than the step.", "known_errors": ["Against 15 barriers of small molecules on Ru, Rh, Ir and NiAl, derived from measurements (three are those of functionals that match molecular beams, one of them RPBE), the mean absolute error was 0.41 eV (46% of the mean size) in rev-vdW-DF2, 0.50 (55%) in r²SCAN+rVV10, 0.35 (39%) in optB88-vdW and 0.16 (18%) in RPBE. On average rev-vdW-DF2 put the 7 from the gas 0.56 eV (77%) too low, the 5 splittings on the surface 0.29 eV (31%) too low and the 3 recombinations 0.28 eV (22%) too high. In rev-vdW-DF2, 29 differences between them of over 0.2 eV (0.87 on average) were 58% off, and 86% had the right sign. So rev-vdW-DF2 missed our pass mark (0.2 eV and 25%, with differences under 50% off and 85% right in sign). RPBE met it. Trends between faces are barely tested. No measured case had a halogen, a precursor or a large ligand, or was on Mo or a silicide.", "In all 26 whole reactions that were checked against tabulated enthalpies (of metal halides, carbonyls and RuO₄), all four methods put the way from the gaseous precursor to the film too far uphill, by a mean 1.6 to 1.9 eV a molecule (47% to 57% of the mean size). Their spread doesn't show this error, and how it's shared among the steps is unknown.", "That check is of clean faces. Among spectators only two values were checked, water's binding among O on Ru and CO's barrier to burning among O on Rh (with 0.44 of a layer, against the measured 0.5), and the mean absolute error was 0.18 eV (20% of the mean size) in rev-vdW-DF2, 0.33 (37%) in r²SCAN+rVV10, 0.18 (21%) in optB88-vdW and 0.27 (30%) in RPBE. These are too few for a pass.", "A lower arrangement may exist. A fragment that is no step's reactant has seldom had such a start.", "Of 161 random states and tops on covered faces, a search twice as long from another seed found one lower by over 0.1 eV for 29 (18%), by 1.12 eV at most, and only a higher one for 25. It found one for 1 of the 2 that had none.", "In 14 random cases with no spin in the narrower cells, VASP's r²SCAN+rVV10 gave the saddles' heights over their two ends within 0.008 eV of this program's on average (1.0% of their mean size), and 0.04 eV at worst."], "outcome": "The top is a saddle that was converged on DFT's forces, with a negative curvature along its mode. DFT relaxations from its two sides gave the structures before and after it. Those could stop at 0.05 eV/Å, so either may be a shelf and no true minimum.", "top_above_the_reactants_eV": {"covered": {"rev-vdW-DF2": 1.65, "r²SCAN+rVV10": 1.64, "optB88-vdW": 1.78, "RPBE": 2.25, "range": "0.61 eV, 33% of their mean size (0.14 eV without RPBE)"}, "clean": {"rev-vdW-DF2": 0.69, "r²SCAN+rVV10": 0.75, "optB88-vdW": 0.71, "RPBE": 0.66}}, "top_above_the_free_molecule_eV": {"covered": {"rev-vdW-DF2": 0.15, "r²SCAN+rVV10": 0.09, "optB88-vdW": 0.07, "RPBE": 1.77, "range": "1.70 eV, 327% of their mean size (0.08 eV without RPBE)", "signs": "agree"}, "clean": {"rev-vdW-DF2": -2.9, "r²SCAN+rVV10": -2.96, "optB88-vdW": -2.94, "RPBE": -1.55}}, "rise_of_the_top_from_the_clean_face_eV": {"rev-vdW-DF2": 3.05, "r²SCAN+rVV10": 3.05, "optB88-vdW": 3.01, "RPBE": 3.32, "range": "0.31 eV, 10% of their mean size (0.04 eV without RPBE)", "signs": "agree"}, "rates": {"about": "By transition-state theory, at kT/h over the highest in free energy of the top and the two sides, with no tunnelling, diffusion or count of equivalent paths. Where two fragments meet, a constant is per site, and is to be multiplied by both coverages. The adsorbate's atoms vibrate harmonically on a rigid slab, with imaginary modes and those under 50 cm⁻¹ raised to that, which understates the entropy of what is loosely bound. They leave out the layer's own vibrations and the entropy of its arrangements. The products apart have no energy here, so no rise to them is counted.", "°C": [200, 300, 400], "forward": {"rev-vdW-DF2_zero_point_change_to_the_top_eV": -0.01, "rev-vdW-DF2_prefactor_over_the_top_at_300_°C_per_s": "1.8e+12", "log10_rate_constant_per_s": {"rev-vdW-DF2": [-5.2, -2.1, 0.0], "r²SCAN+rVV10": [-5.1, -2.1, 0.1], "optB88-vdW": [-6.6, -3.3, -1.0], "RPBE": [-11.7, -7.5, -4.5], "range": [6.6, 5.4, 4.6], "range_without_RPBE": [1.5, 1.2, 1.1]}}, "from_the_gas": {"about": "Of an ideal gas that is trapped at every collision, and then either leaves or takes this step, on 15 sites a nm². It assumes a free way to where the path begins, which may be a ready hole in the layer, so the real chance may be orders of magnitude lower.", "collisions_per_site_and_s_at_10_Pa": [3900.0, 3600.0, 3300.0], "log10_chance_per_collision_if_the_way_in_is_free": {"rev-vdW-DF2": [-7.7, -7.2, -6.9], "r²SCAN+rVV10": [-7.0, -6.7, -6.4], "optB88-vdW": [-6.9, -6.5, -6.3], "RPBE": [-25.0, -21.5, -19.0], "range": [18.1, 15.0, 12.7], "range_without_RPBE": [0.8, 0.7, 0.6]}}}, "in_rev-vdW-DF2": {"apart": {"ScI3*": "it lies clear of the slab; Sc to a spectator's C; Sc to a spectator's H"}, "along_the_path": {"before": {"eV_against_the_top_on_the_structures_mesh": -1.68, "parting_Sc1–I3_Å": 2.69, "bonded": "it lies clear of the slab; Sc to a spectator's C; Sc to a spectator's H"}, "top": {"eV_against_the_top_on_the_structures_mesh": 0.0, "parting_Sc1–I3_Å": 4.36, "bonded": "Sc to 2 Al; Sc to a spectator's C; Sc to a spectator's H"}, "after": {"eV_against_the_top_on_the_structures_mesh": -0.12, "parting_Sc1–I3_Å": 5.42, "bonded": "Sc to 3 Al; Sc to a spectator's C; Sc to a spectator's H (×2)"}}, "at_the_top": {"bonds_to_the_slab_Å": {"Sc1–Al(s)": [2.96, 3.22]}, "own_bonds_Å": {"Sc1–I2": 2.68, "Sc1–I4": 2.71}, "bader_charge_e": -0.03, "bader_charges_e": {"Sc1": 1.57, "I2": -0.52, "I3": -0.56, "I4": -0.53}, "work_function_eV": {"the_layer_alone": 3.47, "with_it": 5.68}, "wavenumbers_cm-1": "12i 20 35 44 46 54 60 69 82 168 240 269", "to_the_nearest_spectators_Å": ["Sc1–C(l) 2.28", "Sc1–H(l) 2.09", "Sc1–H(l) 2.69", "I2–H(l) 2.75"], "structure_Å": "Sc1 0.00 0.00 2.59; I2 1.28 -1.63 4.29; I3 2.91 2.29 4.89; I4 -2.16 0.65 4.10; Al(s) 0.03 -1.08 -0.16; Al(s) 1.27 1.41 0.00; C(l) 0.87 2.03 2.04; H(l) -0.12 2.08 2.56; H(l) -2.09 -1.58 1.97; H(l) 0.98 -3.43 2.23"}}, "notes": ["ScI3* is bound differently on the clean face (Sc to 3 Al; I to 1 Sc (×3)), so the two faces' values are of unlike states."], "run_times": ["a search for a fragment's layers with the learned potential PET-MAD (128 atoms): 4,426 s on 16 vCPUs (AMD EPYC).", "anneals by molecular dynamics, and relaxations with a learned potential, and not DFT (104 atoms): 67 s on one shared H100.", "relaxations with a learned potential, and not DFT (104 atoms): 1 s on one shared H100.", "rev-vdW-DF2 relaxation of a slab in our DFT code, 5 runs (104 atoms): 49 to 98 s each on 16 vCPUs (AMD EPYC).", "rev-vdW-DF2 single point on a slab in our DFT code, with a search for lower electronic states, 3 runs (104 to 108 atoms): 62 to 230 s each on 16 vCPUs (AMD EPYC, Intel Xeon).", "a search for a fragment's poses with the learned potential PET-MAD (68 atoms): 757 s on 16 vCPUs (AMD EPYC).", "a search for a step's saddles with the learned potential PET-MAD, 2 runs (68 to 108 atoms): 621 to 2,607 s each on 16 vCPUs (AMD EPYC).", "a search for a fragment's poses among spectators with the learned potential PET-MAD (108 atoms): 442 s on 16 vCPUs (AMD EPYC).", "rev-vdW-DF2 search for a saddle and its ends in our DFT code, with the learned potential PET-MAD choosing the steps (108 atoms): 843 s on 16 vCPUs (AMD EPYC).", "r²SCAN+rVV10 single point on a slab in our DFT code, with a search for lower electronic states, 2 runs (104 to 108 atoms): 99 to 112 s each on 16 vCPUs (AMD EPYC).", "optB88-vdW single point on a slab in our DFT code, with a search for lower electronic states, 2 runs (104 to 108 atoms): 35 to 57 s each on 16 vCPUs (AMD EPYC, Intel Xeon).", "RPBE single point on a slab in our DFT code, with a search for lower electronic states, 2 runs (104 to 108 atoms): 24 to 38 s each on 16 vCPUs (AMD EPYC).", "rev-vdW-DF2 force constants of an adsorbate by finite differences in our DFT code (108 atoms): 430 s on 16 vCPUs (Intel Xeon)."]}